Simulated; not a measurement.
{"formula": "YFe2B2C", "space_group": "I4/mmm", "property": "optical response and colour of a metal", "method": {"name": "r²SCAN", "program": "dft", "known_error": "In our tests on 21 metals, its reflectance near 633 nm missed the measured one by 4 percentage points in the median, but by 19 to 28 in copper, TiN and AuAl₂, and in an earlier test by 38 in VN."}, "notes": ["The spectrum is that of independent particles, without local fields or spin–orbit coupling. The free electrons' damping isn't calculated, but taken as 0.1 eV. The transitions between bands are smeared by 0.1 eV, and their lifetimes, which would smooth peaks and dips, are left out.", "A reflectance is a flat surface's at normal incidence, and the colour is that of its mirror reflection in daylight. They and ε are means over polarisations. The film is free-standing and has that mean ε, and the sunlight is AM1.5G. The sphere is far smaller than the wavelength, and a value for a range is a mean over photon energy.", "These are the figures of the magnetic order that is given, and can change much with that order. The plasma energy and colour can be far off if the moments are false.", "The lowest plasmon is taken as the first energy at which ε₁ rises through zero with an ε₂ under 2, or under 5 if that zero is sharp. The strongest peak of energy loss can lie far higher. Over 8 eV ε₁ often grazes zero, so the plasmon can be many eV wide, and another zero could have counted. Its energy hasn't been tested against measurement.", "The remaining notes are on the crystal's structure and ground state.", "r²SCAN puts the magnetic metals Cr, Fe and Co too low in energy beside many of their compounds, so one that has been made can seem unstable, most of all where that element is among its competing phases.", "r²SCAN can give a metal moments that are too large, or that the real one lacks, and can choose the wrong order."], "values": {"unscreened_plasma_energy_of_free_electrons_eV": 2.89, "least_unscreened_plasma_energy_over_polarisations_eV": 1.7, "polarisation_of_plasmon_and_onset": "across c", "lowest_plasmon_eV": 19.06, "interband_onset_eV": null, "reflectance_percent": {"450 nm": 50, "550 nm": 54, "633 nm": 52, "650 nm": 51}, "permittivity_at_633_nm": {"ε1": 1.5, "ε2": 20}, "interband_ε2": {"0.5 eV": 71, "0.75 eV": 38, "1 eV": 29, "1.25 eV": 19, "1.5 eV": 19, "2 eV": 20, "3 eV": 13, "5 eV": 6.6}, "colour_CIELAB": {"L*": 78, "a*": 0, "b*": 3, "C*": 3}, "sunlight_absorbed_by_an_opaque_piece_percent": 45, "daylight_through_a_10_nm_film_percent": 25, "width_of_hyperbolic_range_eV": 0.0, "absorption_of_a_small_sphere_in_water_um2_per_um3": {"400 to 700 nm": 16, "700 to 1350 nm": 6.9}, "mean_interband_ε2_from_800_to_2500_nm": 32}, "structure": {"cell": {"a": 3.489, "c": 11.201}, "sites": [["Y", "2a", 0, 0, 0], ["Fe", "4d", 0, 0.5, 0.25], ["B", "4e", 0, 0, 0.3688], ["C", "2b", 0, 0, 0.5]], "relaxed_in": "r²SCAN", "starting_structure": "a calculated one from the Alexandria database"}, "ground_state": {"method": "r²SCAN", "program": "dft", "energy_above_hull_meV_per_atom": 60, "magnetic_order": "antiferromagnetic"}, "notes_on_the_results": {"notes": ["The free electrons' plasma energy is 2.89 eV (3.3 across c and 1.7 along c). The plasmon is given for light polarised across c, where the crystal conducts best. That polarisation's ε₁ first rises through zero at 1.40 eV, but with an ε₂ of 13 that is too damped to count as a plasmon. The lowest zero that is sharp, or has little loss, is the plasmon at 19.06 eV.", "Up to 8 eV, the mean ε₂ of the transitions between bands has a local peak of 7.2 at 5.2 eV. For light polarised across c, the ε₂ of the transitions between bands is already over 1 at 0.3 eV, the lowest energy that is looked at, so no onset is given. A clear window, in which it stays under 1 just above the plasmon, is looked for only where the plasmon lies under 5 eV.", "At 633 nm, by axis, ε is 5.9 + 16i across c and −7.3 + 29i along c. Depending on the polarisation, it reflects 46% across c and 64% along c, a contrast of 18 points.", "Between 0.5 and 5 eV, a small sphere of it in water absorbs with its most prominent peak at 4.00 eV, where its cross-section for each volume is 58 μm² per μm³ and ε is −2.2 + 5.1i for the polarisation that absorbs most. The sphere's plasmon needs ε₁ near −3.5 and a small ε₂.", "From 3.77 eV to 5.66 eV, ε₁ is negative for one polarisation and positive for another, and that is the widest of several such stretches. But to count as hyperbolic it has to be larger in size than ε₂ in both, and no such range is 0.05 eV wide. Within that stretch it comes nearest at 4.76 eV, where ε is 3.6 + 6.5i across c and −3.0 + 5.9i along c."]}, "run_times": {"this_property": ["r²SCAN single point with independent-particle optics (12 atoms, 588 k-points, 147-point k-mesh for the optics, 129 bands, k·p interpolation between the k-points, spin-polarised): 41 s on 16 vCPUs (AMD EPYC)."]}}